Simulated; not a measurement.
{"formula": "BiInS", "space_group": "C2/m", "property": "Seebeck coefficient against doping and temperature", "of": {"carriers": "holes"}, "method": {"name": "Boltzmann equation at a constant relaxation time, on HSE06's bands with spin–orbit coupling, as our own script fitted them to its levels and r²SCAN's", "program": "The DFT code and BoltzTraP2 26.3.1", "known_error": "In our tests on 16 doped crystals with gaps under 1 eV in r²SCAN, it missed 66 measured coefficients by 20 μV/K in the median, and nine in ten by under 70."}, "notes": ["BoltzTraP2 interpolated the bands from 555 k-points that symmetry leaves distinct, and misses further points near the edges by about 1 meV.", "The undoped values hang on the gap, and the coefficient above all on the assumption that electrons and holes have the same relaxation time. At 300 K they hold only for a perfect crystal, since a real one's defects can outnumber so few carriers.", "Each mass is that of one parabolic band with as many holes and the same conductivity or Seebeck coefficient. Those are of the holes alone, and count the undoped crystal's own among them.", "While one sign of carrier conducts, the coefficient depends on how the relaxation time changes with energy, and not on its length. The second set of values has scattering in proportion to the density of states, which in doped crystals missed measurements by more, nearly always falling short, and sometimes had the wrong sign.", "The highest power factor is sought among the dopings of 10¹⁷ to 10²¹ per cm³ that give the coefficient the carriers' own sign, and leave the Fermi level within 0.5 eV of the gap.", "Doping only moves the Fermi level in the static crystal's bands, which is crude at 10²¹ per cm³. Phonon drag and polarons are left out, and whether the crystal can be so doped or so heated isn't calculated.", "The remaining notes are on the crystal's structure and ground state.", "The ground state's two gaps alone don't show whether spin–orbit coupling has inverted the bands.", "Without spin–orbit coupling, the gap in r²SCAN+rVV10 of a compound of Pb, Bi or Po can be far wider than the real one, as it is in PbTe and Bi₂Te₃.", "With spin–orbit coupling a gap in r²SCAN+rVV10 is usually too narrow, unless the bands are inverted, so it needn't be nearer the real one than the gap without."], "caution": "Some of these results are doubtful; see the notes after them.", "values": {"net_doping_per_cm3": [1e+18, 1e+19, 1e+20, 1e+21], "seebeck_coefficient_microvolt_per_K": {"300 K": [460, 270, 112, 17], "600 K": [346, 358, 175, 32], "900 K": [28, 288, 213, 47]}, "seebeck_coefficient_with_scattering_by_density_of_states_microvolt_per_K": {"300 K": [370, 186, 67, 12], "600 K": [-75, 277, 125, 27], "900 K": [-199, 9, 161, 38]}, "seebeck_coefficient_by_axis_microvolt_per_K": {"best conducting": {"300 K": [467, 276, 116, 21], "600 K": [431, 367, 182, 38], "900 K": [165, 342, 222, 52]}, "second": {"300 K": [435, 245, 92, -37], "600 K": [152, 323, 142, -44], "900 K": [-210, 122, 168, -34]}, "third": {"300 K": [487, 295, 112, -20], "600 K": [-93, 328, 154, -14], "900 K": [-192, -59, 169, 19]}}, "conductivity_over_relaxation_time_1e18_per_ohm_m_s": {"300 K": [0.14, 1.3, 11, 57], "600 K": [0.15, 1.1, 9.6, 55], "900 K": [0.76, 1.1, 8.4, 52]}, "conductivity_over_relaxation_time_by_axis_1e18_per_ohm_m_s": {"best conducting": {"300 K": [0.31, 3.1, 27, 160], "600 K": [0.34, 2.6, 24, 150], "900 K": [1.4, 2.7, 21, 140]}, "second": {"300 K": [0.087, 0.82, 5.7, 9.6], "600 K": [0.095, 0.54, 4.4, 9.3], "900 K": [0.64, 0.58, 3.3, 8.7]}, "third": {"300 K": [0.0087, 0.087, 0.85, 1.7], "600 K": [0.023, 0.076, 0.67, 1.7], "900 K": [0.2, 0.15, 0.53, 1.7]}}, "undoped_seebeck_coefficient_microvolt_per_K": {"300 K": -84, "600 K": -37, "900 K": -20}, "undoped_seebeck_coefficient_with_scattering_by_density_of_states_microvolt_per_K": {"300 K": -566, "600 K": -308, "900 K": -209}, "undoped_seebeck_coefficient_by_axis_microvolt_per_K": {"best conducting": {"300 K": 151, "600 K": 126, "900 K": 116}, "second": {"300 K": -360, "600 K": -270, "900 K": -237}, "third": {"300 K": -573, "600 K": -286, "900 K": -207}}, "undoped_conductivity_over_relaxation_time_1e18_per_ohm_m_s": {"300 K": 0.00083, "600 K": 0.12, "900 K": 0.77}, "undoped_conductivity_over_relaxation_time_by_axis_1e18_per_ohm_m_s": {"best conducting": {"300 K": 0.0014, "600 K": 0.21, "900 K": 1.4}, "second": {"300 K": 0.0008, "600 K": 0.11, "900 K": 0.69}, "third": {"300 K": 0.00024, "600 K": 0.035, "900 K": 0.22}}, "undoped_carriers_of_each_sign_per_cm3": {"300 K": 2400000000000000.0, "600 K": 4.4e+17, "900 K": 3.4e+18}, "fermi_level_below_the_valence_band_top_eV": {"300 K": [-0.07, -0.01, 0.08, 0.34], "600 K": [-0.2, -0.09, 0.05, 0.34], "900 K": [-0.26, -0.18, 0.01, 0.34]}, "conductivity_mass_in_electron_masses": {"300 K": [0.21, 0.21, 0.25, 0.5], "600 K": [0.26, 0.27, 0.29, 0.51], "900 K": [0.31, 0.32, 0.34, 0.54]}, "seebeck_mass_in_electron_masses": {"300 K": [0.77, 0.8, 0.89, 0.57], "600 K": [0.83, 0.83, 0.83, 0.54], "900 K": [0.8, 0.8, 0.78, 0.52]}, "highest_power_factor_over_relaxation_time_1e10_W_per_m_K2_s": {"300 K": 15, "600 K": 30, "900 K": 40}, "doping_at_that_power_factor_per_cm3": {"300 K": 6e+19, "600 K": 1e+20, "900 K": 2e+20}, "seebeck_coefficient_at_that_power_factor_microvolt_per_K": {"300 K": 140, "600 K": 166, "900 K": 174}, "gap_of_these_bands_eV": 0.41}, "structure": {"cell": {"a": 12.484, "b": 4.084, "c": 7.803, "beta": 115.59}, "sites": [["Bi", "4i", 0.1512, 0, 0.4435], ["In", "4i", 0.1706, 0, 0.0924], ["S", "4i", 0.3873, 0, 0.1292]], "relaxed_in": "r²SCAN+rVV10", "starting_structure": "a calculated one from the Alexandria database"}, "ground_state": {"method": "r²SCAN+rVV10", "program": "dft", "energy_above_hull_meV_per_atom": 50, "magnetic_order": "none"}, "notes_on_the_results": {"notes": ["The bands are r²SCAN's, corrected by a fit to HSE06's own levels at 53 k-points. Near the edges the fit misses a point that is left out of it by about 2 meV, on average.", "The bands have a gap of 0.41 eV, against a gap of 0.31 eV in r²SCAN with spin–orbit coupling.", "Within 0.3 eV of their top, the valence bands have maxima at a point near k = (0.56, 0, 0.15) (2 valleys). Here k is in the reciprocal axes of the conventional cell. Valleys with a barrier of under 15 meV between them count as one.", "The undoped crystal's own electrons and holes change the coefficient by 10 μV/K or more up to 10¹⁸ per cm³ at 600 K and up to 10¹⁹ at 900 K, and the second set's often at heavier doping and lower temperature too. Those values hang on the gap, and on giving electrons and holes the same relaxation time.", "The values without an axis are for grains of all orientations side by side. In so low a symmetry the axes are the conductivity's principal ones, which are found anew at each doping and temperature. It can conduct under 5% as well along the third as it does at best, so the coefficient there is of little use, and a few carriers of the other sign can set it.", "The remaining notes are on the crystal's structure and ground state.", "The crystal lies 50 meV per atom above another structure of this formula, one built by analogy with a form of BiInTe, in space group Pnma."]}, "run_times": {"this_property": ["r²SCAN single point (6 atoms, 60 k-points): 9 s on 4 vCPUs (Intel Xeon Platinum 8488C).", "r²SCAN single point (6 atoms, 240 k-points): 3 s on one H100 GPU.", "r²SCAN single point with band energies, 3 runs (6 atoms, 120 k-points): from 5 s (bands at 17 k-points) to 19 s (bands at 225 k-points) on 4 vCPUs, summing to 30 s.", "r²SCAN+SOC single point with band energies, 8 runs (6 atoms, 108 k-points): from 9 s (bands at 13 k-points) to 25 s (bands at 127 k-points) on 16 vCPUs (AMD EPYC), summing to 2.3 min.", "Gaussian-process model of a hybrid's correction to the bands, 3 runs: 1 to 2 s each on 4 vCPUs (AMD EPYC), summing to 4 s.", "HSE06+SOC single point with band energies, 2 runs (6 atoms, 36 k-points, light settings): 79 s (bands at 22 k-points) and 81 s (bands at 18 k-points) on 16 vCPUs (AMD EPYC).", "BoltzTraP2, band interpolation and Boltzmann transport (6 atoms, 4 bands, 555 irreducible k-points): 24 s on 4 vCPUs (AMD EPYC).", "BoltzTraP2, band interpolation and search for valleys (6 atoms, 4 bands, 555 irreducible k-points): 21 s on 4 vCPUs (AMD EPYC).", "Together these used 86 vCPU-minutes and 3 s of an H100."]}}